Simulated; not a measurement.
{"formula": "Rb3AsO4", "space_group": "Pnma", "property": "electric field gradients and quadrupole couplings", "method": {"name": "r²SCAN", "program": "dft", "known_error": "In our tests on 74 crystals, 83 quadrupole couplings of various elements lay typically 10% from the measured ones, and within 25% four times in five, though small ones can be far off."}, "notes": ["The gradients are for atoms at rest. Vzz is the tensor's principal value of largest size. A coupling is the size of eQVzz/h, for the isotope's tabulated quadrupole moment Q (Stone, IAEA, INDC(NDS)-0833, 2021). A site's number counts its element's sites in the structure's order.", "The remaining notes are on the crystal's structure and ground state.", "The gap in r²SCAN is typically 20 to 30% too narrow, by our tests."], "caution": "Some of these results are doubtful; see the notes after them.", "values": {"sites": {"Rb1": {"Vzz_1e21_V_per_m2": 4.43, "asymmetry": 0.06, "isotope": "87Rb", "quadrupole_coupling_size_MHz": 14.3, "highest_NQR_line_MHz": 7.15}, "Rb2": {"Vzz_1e21_V_per_m2": 3.05, "asymmetry": 0.23, "isotope": "87Rb", "quadrupole_coupling_size_MHz": 9.86, "highest_NQR_line_MHz": 4.97}, "As": {"Vzz_1e21_V_per_m2": 1.04, "asymmetry": 0.87, "Vzz_axis": "at 50° to its shortest bond (to O)", "isotope": "75As", "quadrupole_coupling_size_MHz": 7.79, "highest_NQR_line_MHz": 4.36}, "O1": {"Vzz_1e21_V_per_m2": 11.8, "asymmetry": 0.03, "isotope": "17O", "quadrupole_coupling_size_MHz": 7.31, "highest_NQR_line_MHz": 2.19}, "O2": {"Vzz_1e21_V_per_m2": 11.9, "asymmetry": 0.03, "isotope": "17O", "quadrupole_coupling_size_MHz": 7.36, "highest_NQR_line_MHz": 2.21}, "O3": {"Vzz_1e21_V_per_m2": 11.9, "asymmetry": 0.02, "isotope": "17O", "quadrupole_coupling_size_MHz": 7.39, "highest_NQR_line_MHz": 2.22}}}, "structure": {"cell": {"a": 11.938, "b": 8.595, "c": 6.365}, "sites": [["Rb", "4c", 0.0701, 0.25, 0.138], ["Rb", "8d", 0.1446, 0.007, 0.696], ["As", "4c", 0.3859, 0.25, 0.7805], ["O", "4c", 0.266, 0.25, 0.925], ["O", "4c", 0.4962, 0.25, 0.9506], ["O", "8d", 0.1092, 0.5874, 0.1294]], "relaxed_in": "r²SCAN", "starting_structure": "a calculated one from the Materials Cloud three-dimensional crystals database, as copied in the data set Massive Atomic Diversity"}, "ground_state": {"method": "r²SCAN", "program": "dft", "energy_above_hull_meV_per_atom": 0, "magnetic_order": "none"}, "notes_on_the_results": {"notes": ["By Löwdin's projections, As's p orbital along the axis of Vzz holds 0.71 electrons, and the two across it 0.70 each on average. These counts move charge from anions to cations, so they compare only between sites with like neighbours, and to about 0.03 electron. In our tests an imbalance of under 0.2 electron followed the gradient poorly.", "Where the asymmetry is near 1, Vzz's sign and axis say little.", "The remaining notes are on the crystal's structure and ground state.", "Only estimates put some other structures of this formula higher, so one may still be lower. They rest partly on a stored DFT result in the DFT code's r²SCAN+rVV10, shifted by a fit to the scale of the DFT code's r²SCAN, and partly on a structure that a learned potential relaxed, and DFT didn't."]}, "run_times": {"this_property": ["r²SCAN single point with electric field gradients (32 atoms, 72 k-points): 13 s on 16 vCPUs (AMD EPYC).", "r²SCAN single point (32 atoms, 72 k-points): 22 s on 16 vCPUs (AMD EPYC).", "Together these used 9.3 vCPU-minutes."]}}